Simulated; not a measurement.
{"formula": "Nb2Ni3Si", "space_group": "R-3m", "property": "magnetic ordering temperature, exchange couplings and magnons", "method": {"name": "r²SCAN linear response, with a classical Monte Carlo", "program": "The DFT code and UppASD 6.0.2"}, "notes": ["The spins are turned slightly, with all the electrons free to relax, and the energy is mapped on E = −Σ J e·e over pairs of unit vectors, so a positive J favours parallel spins.", "The Curie–Weiss temperature is much rougher than an ordering temperature, and can have the wrong sign where couplings compete.", "A coupling's neighbours are the number of such pairs that an atom of its first site has, on average.", "The remaining notes are on the crystal's structure and ground state.", "r²SCAN can give a metal moments that are too large, or that the real one lacks, and can choose the wrong order."], "caution": "Some of these results are doubtful; see the notes after them.", "values": {"curie_temperature_K": 402, "mean_field_temperature_K": 510, "curie_weiss_temperature_K": 497, "model_keeps_the_order": true, "magnon_bandwidth_meV": 686, "spin_wave_stiffness_meV_Å2": 627, "exchange_stiffness_pJ_per_m": 9.2, "mean_spins_with_what_they_induce_μB": {"Nb": 0.68, "Ni": 0.49}, "chief_couplings": [{"pair": "Ni–Ni", "distance_Å": 2.42, "neighbours": 4, "J_meV": 12.4}, {"pair": "Ni–Ni", "distance_Å": 4.08, "neighbours": 4, "J_meV": 1.2}, {"pair": "Ni–Ni", "distance_Å": 4.83, "neighbours": 4, "J_meV": 2.5}, {"pair": "Ni–Ni", "distance_Å": 4.83, "neighbours": 2, "J_meV": 0.9}, {"pair": "Nb–Ni", "distance_Å": 2.78, "neighbours": 3, "J_meV": 8.7}, {"pair": "Nb–Ni", "distance_Å": 2.81, "neighbours": 6, "J_meV": 8.7}, {"pair": "Nb–Ni", "distance_Å": 4.42, "neighbours": 6, "J_meV": 2.4}, {"pair": "Nb–Nb", "distance_Å": 2.85, "neighbours": 1, "J_meV": 36.2}, {"pair": "Nb–Nb", "distance_Å": 2.96, "neighbours": 3, "J_meV": 5.1}]}, "structure": {"cell": {"a": 4.833, "c": 11.49}, "sites": [["Nb", "6c", 0, 0, 0.3759], ["Ni", "9d", 0.5, 0, 0.5], ["Si", "3a", 0, 0, 0]], "relaxed_in": "r²SCAN", "starting_structure": "a calculated one from the Alexandria database"}, "ground_state": {"method": "r²SCAN", "program": "dft", "energy_above_hull_meV_per_atom": 4, "magnetic_order": "ferromagnetic"}, "notes_on_the_results": {"notes": ["In this calculation it is a metal.", "All of one atom's couplings add up to: Nb +134, Ni +130 meV. The model fades them out between 12 and 24 Å, and each sum is of the faded ones, though the chief couplings are given whole.", "In the model this order is stable against every small turn, so no spiral, canting or other order lies lower.", "Moments this small change their size as they turn, which the model leaves out, so the temperatures may be wrong by a factor of two or more.", "The magnons are from linear spin-wave theory without anisotropy. Their stiffness is the geometric mean of three principal values that run from 550 to 670 meV Å². The higher magnons would be broadened by the electrons' spin flips. The model holds these small moments at a fixed size, so its magnons may be far off.", "The response is on a k-mesh of 1,331 points, with a smearing of 0.1 eV.", "A metal's distant couplings converge slowly. In our test on 142 metals of up to 16 atoms, by the force theorem, a k-mesh 1.5 times as fine, with the couplings faded out by 36 Å, changed the mean-field temperature by a median 1%. It changed those stiffnesses and magnon speeds that we would give as values by a median 3%, and one in ten by over 14%, and it reversed the order's stability against small turns in 9 of the metals."]}, "run_times": {"this_property": ["r²SCAN single point (6 atoms, 6×6×6 k-mesh, spin-polarised, light settings): 7 s on 4 vCPUs (Intel Xeon).", "r²SCAN single point with exchange couplings (6 atoms, 11×11×11 k-mesh, spin-polarised): 8.4 min on 8 vCPUs (Intel Xeon).", "UppASD, classical Heisenberg Monte Carlo temperature scan with the model's ground state and spin waves (5 spins and 9,392 couplings per cell, supercells of some thousands of spins): 12 min on 4 vCPUs (Intel Xeon).", "Together these used 1.9 vCPU-hours."]}}